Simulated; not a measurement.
{"formula": "K3ICl2", "space_group": "P-3m1", "property": "spin–orbit splittings at the band edges", "method": {"name": "r²SCAN with spin–orbit coupling", "program": "dft", "known_error": "In our tests on 11 semiconductors with no atom heavier than tellurium, r²SCAN's split-off energies were typically 5% under the measured ones (in Carrier and Wei, arXiv:cond-mat/0403409), while its gaps are usually too narrow, and its spin splittings have had only one test against measurement (Sakano et al., arXiv:1205.3005)."}, "notes": ["The bands, and so the gap, were made self-consistent with spin–orbit coupling, with no atom moved.", "The crystal has an inversion, which with time reversal keeps every level twofold, so no band's spins are split.", "The remaining notes are on the crystal's structure and ground state.", "The gap of a halide in r²SCAN+rVV10 is typically 25 to 35% too narrow, by our tests.", "With spin–orbit coupling a gap in r²SCAN+rVV10 is usually too narrow, so it needn't be nearer the real one than the gap without."], "caution": "Some of these results are doubtful; see the notes after them.", "structure": {"cell": {"a": 4.584, "c": 11.261}, "sites": [["K", "1a", 0, 0, 0], ["K", "2d", "1/3", "2/3", 0.3054], ["I", "1b", 0, 0, 0.5], ["Cl", "2d", "1/3", "2/3", 0.8475]], "relaxed_in": "r²SCAN+rVV10", "starting_structure": "a calculated one from the Open Quantum Materials Database"}, "values": {"r²SCAN_gap_without_the_coupling_eV": 4.33, "r²SCAN_gap_with_the_coupling_eV": 4.01, "valence_top_at": "Γ", "conduction_bottom_at": "Γ", "valence_spin_splitting_meV": 0, "valence_spin_splitting_coefficient_α_eV_Å": 0, "conduction_spin_splitting_meV": 0, "conduction_spin_splitting_coefficient_α_eV_Å": 0}, "ground_state": {"method": "r²SCAN+rVV10", "program": "dft", "energy_above_hull_meV_per_atom": 15, "magnetic_order": "none"}, "notes_on_the_results": {"notes": ["Without the coupling, the valence edge at Γ has three levels within 880 meV. With it, the second pair of levels there lies 465 meV lower than the first, and the third 1.41 eV lower. The closest fit to one threefold level has a split-off energy of 880 meV. That doesn't count as a value, since levels so far apart may be unrelated, and fit by chance.", "Without the coupling, the conduction edge isn't a threefold level that lies clear of the other bands, so it gets no split-off energy."]}, "run_times": {"this_property": ["r²SCAN single point, 2 runs (6 atoms): 5 s (50 k-points) and 21 s (243 k-points) on 4 vCPUs (Intel Xeon).", "r²SCAN single point with band energies, 2 runs (6 atoms, 50 k-points): 6 s (bands at 51 k-points) and 13 s (bands at 3 k-points) on 4 vCPUs (Intel Xeon).", "r²SCAN+SOC single point with band energies (6 atoms, 50 k-points, with a search for the band edges over many further k-points): 7 s on 16 vCPUs (Intel Xeon).", "Together these used 4.9 vCPU-minutes."]}}